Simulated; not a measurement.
{"formula": "Ca4Pt", "space_group": "Cmce", "property": "one free layer's structure and bands, and the energy to peel it off the crystal", "method": {"name": "r²SCAN+rVV10", "program": "dft", "known_error": "In our tests its exfoliation energies lay within the wide scatter of measurements for three crystals and 35% under the one measurement for a fourth, and of gapless layers only graphene has been compared, whose work function it put 0.3 eV too low."}, "notes": ["The layer's values leave out spin–orbit coupling.", "The layer was relaxed with about 14 Å of vacuum between its images, keeping its symmetry, and wasn't tested for distortions or unstable vibrations. Its cell is converged to about 0.3% by its stress, with any steps made between relaxations in fixed cells.", "The space group and the ground state are the bulk crystal's, as are the sizes of the errors in the later notes, though their warnings about the method hold for the layer too."], "caution": "Some of these results are doubtful; see the notes after them.", "values": {"exfoliation_energy_meV_per_Å2": 61.7, "exfoliation_energy_meV_per_atom": 323, "layer_band_gap_eV": 0.0, "layer_states_at_fermi_level_per_eV_per_atom": 0.74, "layer_work_function_eV": 2.82, "layer_magnetic_order": "none", "layer_thickness_between_outermost_nuclei_Å": 4.45, "layer_strain_when_freed_percent": {"least": 0.1, "greatest": 1.6}, "layer_spacing_in_the_crystal_Å": 6.91, "shortest_contact_between_layers_Å": 4.01}, "structure": {"free_layer": {"layer_group_in_its_standard_setting": "pman", "cell": {"a": 6.601, "b": 8.065, "gamma": 90.0}, "columns": ["element", "x", "y", "height_Å"], "atoms": [["Ca", 0.7417, 0.5, -2.227], ["Ca", 0.7583, 0.0, -2.227], ["Ca", 0.25, 0.25, -1.087], ["Ca", 0.25, 0.75, -1.087], ["Ca", 0.75, 0.25, 1.087], ["Ca", 0.75, 0.75, 1.087], ["Ca", 0.2417, 0.0, 2.227], ["Ca", 0.2583, 0.5, 2.227], ["Pt", 0.0, 0.0, 0.0], ["Pt", 0.5, 0.5, 0.0]], "relaxed_in": "r²SCAN+rVV10"}, "bulk_crystal": {"cell": {"a": 7.936, "b": 13.825, "c": 6.592}, "sites": [["Ca", "8e", 0.25, 0.0825, 0.25], ["Ca", "8f", 0, 0.1658, 0.7594], ["Pt", "4a", 0, 0, 0]], "relaxed_in": "r²SCAN+rVV10", "starting_structure": "a calculated one from the Alexandria database"}}, "ground_state": {"method": "r²SCAN+rVV10", "program": "dft", "energy_above_hull_meV_per_atom": 36, "magnetic_order": "none"}, "notes_on_the_results": {"notes": ["The shortest contact between the crystal's layers is Ca–Ca, which may be partly a chemical bond, unlike those in the van der Waals crystals of our tests."]}, "run_times": {"this_property": ["r²SCAN+rVV10 single point, 11 runs (10 atoms): from 10 s (63 k-points, cell with vacuum) to 89 s (63 k-points, spin-polarised, cell with vacuum) on 16 vCPUs, summing to 5.3 min.", "r²SCAN+rVV10 relaxation in a fixed cell, 4 runs (10 atoms, 63 k-points, cell with vacuum): from 11 s (3 steps) to 24 s (4 steps) on 16 vCPUs, summing to 60 s.", "r²SCAN+rVV10 single point with band energies (10 atoms, 63 k-points, bands at 78 k-points, cell with vacuum): 22 s on 16 vCPUs (AMD EPYC).", "Together these used 1.8 vCPU-hours."]}}